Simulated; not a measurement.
{"formula": "La6Ga2Bi", "space_group": "Immm", "property": "plasma frequency and Fermi velocity", "method": {"name": "r²SCAN", "program": "The DFT code and BoltzTraP2 26.3.1", "known_error": "In our tests on 28 metals, its plasma frequencies missed the measured ones by 13% in the median and were mostly too high, most of all in the magnets Fe and FeSn, at 1.7 and 2.6 times the measured."}, "notes": ["BoltzTraP2 interpolated the bands from 428 irreducible k-points. The sums over the Fermi surface are at 300 K, without spin–orbit coupling. The plasma frequency is Drude's, unscreened. All electrons are taken to have one mean free path λ, which isn't calculated. Correlations that make electrons heavier are left out.", "These are the figures of the magnetic order that is given, and can change much with that order."], "caution": "The crystal's structure or ground state is in some doubt; see the notes after the results.", "values": {"plasma_frequency_eV": 1.39, "rms_fermi_velocity_1e5_m_per_s": 1.83, "resistivity_times_mean_free_path_1e-16_ohm_m2": 52.5, "lowest_plasma_frequency_eV": 1.27, "highest_plasma_frequency_eV": 1.44, "resistivity_times_mean_free_path_along_best_axis_1e-16_ohm_m2": 46.2, "resistivity_times_mean_free_path_along_worst_axis_1e-16_ohm_m2": 62.9, "spin_polarisation_of_current_percent": 35}, "structure": {"cell": {"a": 9.911, "b": 10.447, "c": 11.334}, "sites": [["La", "8l", 0, 0.2951, 0.238], ["La", "8m", 0.2062, 0, 0.178], ["La", "8n", 0.2836, 0.3065, 0], ["Ga", "4g", 0, 0.1276, 0], ["Ga", "4i", 0, 0, 0.3855], ["Bi", "2b", 0, 0.5, 0.5], ["Bi", "2d", 0.5, 0, 0.5]], "relaxed_in": "r²SCAN", "starting_structure": "a calculated one from the Alexandria database"}, "ground_state": {"method": "r²SCAN", "program": "dft", "energy_above_hull_meV_per_atom": 66, "magnetic_order": "ferromagnetic", "kind_of_order_is_decided_in_this_method": false}, "notes_on_the_results": {"notes": ["The plasma frequency is 1.44 eV along c, 1.44 along b and 1.27 along a, with a root mean square of 1.39.", "The resistivity times λ is 46.2 × 10⁻¹⁶ Ω m² along b, 51.2 along c and 62.9 along a, with a harmonic mean of 52.5.", "The mean plasma frequency is 1.14 eV for the majority spin and 0.79 eV for the minority spin, which add in squares. In these sums the two spins have 0.50 and 0.22 states per eV and atom, with root-mean-square velocities of 1.80 and 1.90 × 10⁵ m/s. With one relaxation time, the current's spin polarisation is 35%, in favour of the majority spin.", "The remaining notes are on the crystal's structure and ground state.", "The magnetic order is undecided, since the lowest states are too close to rank with confidence. DFT often gives a metal weak moments that the real one lacks, so this one's may not be real."]}, "run_times": {"this_property": ["r²SCAN single point with band energies, 7 runs (18 atoms, 192 k-points, spin-polarised): from 2.7 min (bands at 27 k-points) to 11 min (bands at 320 k-points) on 16 vCPUs (Intel Xeon), summing to 45 min.", "BoltzTraP2, band interpolation and Boltzmann transport, 4 runs (18 atoms): from 5 s (24 bands, 27 irreducible k-points) to 6 s (26 bands, 428 irreducible k-points) on 4 vCPUs, summing to 22 s.", "Together these used 12 vCPU-hours."]}}